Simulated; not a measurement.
{"material": "amorphous Ga₀.₇La₀.₃O₁.₂₉N₀.₁₄ on GaN", "family": "amorphous insulators on GaN and silicon carbide", "design": {"channel": "GaN", "host": "Ga", "guest": "La", "share": 0.3, "nitrogen": 0.1}, "what": "one cell of amorphous Ga₀.₇La₀.₃O₁.₂₉N₀.₁₄", "formula": "Ga33La14N7O60", "method": "Quenched from the melt with the learned potential PET-MAD, which also gave the vibrations, and relaxed with its cell in r²SCAN (our DFT code). The gap with vibrations is from one snapshot, so its difference from the gap at rest is noisy. A gap is at Γ. It passes over one filled level for every 20 anions, and up to as many empty ones that are spread over fewer than ten atoms. The optical permittivity is from r²SCAN in VASP.", "check_against_measurements": {"summary": "Barriers for holes were compared with 18 photoemission values from three groups, mostly of simple oxides on GaN. A change of insulator within one group's values was 0.63 eV off, against 1.03 eV for predicting no change, but among the metal oxides alone it was hardly better than predicting no change. Barriers for electrons failed the same check (1.6 eV off, no better than no change), and oxynitrides, the interface's own dipole and the other properties are unchecked.", "properties": {"barrier for holes": {"bar": "missed, with an error in a change of 0.63 eV, where 0.5 was allowed and predicting no change gives 1.03", "least_change_taken_as_resolved": "0.65 eV"}}, "failed": {"barrier for electrons": "an error in a change of 1.63 eV, against a bar of 0.50 and 1.60 for predicting no change"}}, "known_limit": "Against 12 measured cases on GaN and SiC, ten of this method's conduction edges were within about 0.8 eV, as often high as low. MgO's was about 3 eV too low, and that of an oxide of Al and Ti 1.5 eV too high. So a change in the barrier for electrons between insulators was no better than predicting none.", "caveats": ["By our own rule, a cell is partly crystallised if its cations' strongest Bragg peak is over half a perfect crystal's. Glassy ones have 0.15 to 0.4 of it, and some lie between.", "The hybrid's gaps of these glasses can miss those of real films by about 2 eV either way. Silica's is 9.9 eV against a measured 8.9 (Afanas'ev and Stesmans, 2000), and MgO's barriers on GaN are 2.3 eV for holes and 0.1 for electrons, against a measured 1.2 and 2.8 (Supardan and colleagues, 2019)."], "quench_ps": 14.1, "partly_crystallised": false, "density_g_cm3": 5.447, "optical_permittivity_zz": 3.819, "gap_ev": {"r2scan": 2.816, "hse06": 3.752, "dielectric_dependent_pbe0": 4.584, "dielectric_dependent_pbe0_with_vibrations": 4.498}, "cations": {"Ga": {"anions_around": 4.212, "median_bond_angstrom": 1.881}, "La": {"anions_around": 7.071, "median_bond_angstrom": 2.52}}, "largest_force_left_ev_angstrom": 0.044, "structure_from_learned_potential": {"lattice_angstrom": [[11.729, 0.0, 0.0], [0.0, 11.729, 0.0], [0.0, 0.0, 11.729]], "sites_fractional": [["O", 0.9799, 0.0567, 0.3761], ["O", 0.3445, 0.0746, 0.4805], ["O", 0.0037, 0.4247, 0.7167], ["Ga", 0.1683, 0.6897, 0.2616], ["O", 0.7391, 0.2221, 0.3333], ["La", 0.4789, 0.0825, 0.0408], ["Ga", 0.1283, 0.3366, 0.7482], ["O", 0.1524, 0.2546, 0.6073], ["La", 0.3376, 0.7915, 0.6393], ["La", 0.5982, 0.1711, 0.4972], ["La", 0.853, 0.2811, 0.674], ["O", 0.4862, 0.6676, 0.2552], ["N", 0.2495, 0.008, 0.6979], ["O", 0.382, 0.6464, 0.7848], ["O", 0.6655, 0.2995, 0.6367], ["Ga", 0.9288, 0.3502, 0.1843], ["Ga", 0.2706, 0.32, 0.1883], ["La", 0.7399, 0.4531, 0.4], ["O", 0.6, 0.7436, 0.8522], ["Ga", 0.7908, 0.9288, 0.1035], ["O", 0.1607, 0.686, 0.735], ["Ga", 0.9453, 0.5635, 0.6588], ["Ga", 0.6107, 0.8662, 0.7321], ["Ga", 0.5244, 0.3149, 0.2541], ["O", 0.0865, 0.5942, 0.1728], ["O", 0.7404, 0.5551, 0.0771], ["O", 0.4907, 0.943, 0.6565], ["O", 0.4683, 0.8917, 0.299], ["Ga", 0.0546, 0.2187, 0.9833], ["O", 0.5853, 0.2607, 0.1146], ["N", 0.6678, 0.0293, 0.1527], ["O", 0.6252, 0.4485, 0.2233], ["Ga", 0.5869, 0.8288, 0.9859], ["O", 0.5901, 0.5237, 0.7708], ["N", 0.9153, 0.8782, 0.1871], ["O", 0.0441, 0.3536, 0.0765], ["La", 0.553, 0.3146, 0.7936], ["O", 0.7938, 0.5178, 0.6494], ["Ga", 0.5036, 0.6133, 0.8736], ["N", 0.5062, 0.5992, 0.0332], ["O", 0.9837, 0.0048, 0.6476], ["Ga", 0.4024, 0.4858, 0.0675], ["O", 0.322, 0.2104, 0.0851], ["O", 0.057, 0.1186, 0.1032], ["O", 0.9524, 0.568, 0.9876], ["Ga", 0.2504, 0.5652, 0.7812], ["Ga", 0.691, 0.4004, 0.084], ["Ga", 0.2429, 0.0936, 0.8319], ["Ga", 0.3118, 0.2842, 0.945], ["O", 0.9037, 0.4732, 0.2761], ["O", 0.2681, 0.418, 0.7247], ["O", 0.6035, 0.561, 0.4943], ["Ga", 0.743, 0.0197, 0.8601], ["O", 0.7471, 0.953, 0.7139], ["Ga", 0.3022, 0.3143, 0.5974], ["Ga", 0.8425, 0.9763, 0.5833], ["O", 0.9386, 0.2306, 0.8747], ["O", 0.8059, 0.1254, 0.5402], ["La", 0.416, 0.539, 0.4076], ["La", 0.8877, 0.6622, 0.1799], ["O", 0.424, 0.2224, 0.6404], ["O", 0.2487, 0.4368, 0.0799], ["La", 0.0744, 0.8819, 0.7738], ["O", 0.93, 0.672, 0.7716], ["Ga", 0.8789, 0.1866, 0.4065], ["Ga", 0.0992, 0.7102, 0.4795], ["O", 0.0447, 0.7706, 0.3412], ["O", 0.1636, 0.9939, 0.9207], ["O", 0.3929, 0.1547, 0.8728], ["O", 0.5425, 0.3396, 0.4066], ["O", 0.7029, 0.1723, 0.857], ["La", 0.0883, 0.4061, 0.4268], ["O", 0.9831, 0.2554, 0.2971], ["Ga", 0.9307, 0.8997, 0.3419], ["O", 0.4566, 0.8736, 0.0594], ["Ga", 0.0444, 0.6515, 0.882], ["N", 0.8094, 0.2827, 0.103], ["O", 0.0126, 0.5868, 0.5221], ["La", 0.774, 0.588, 0.8867], ["O", 0.715, 0.3895, 0.9187], ["O", 0.2071, 0.6171, 0.3945], ["O", 0.4687, 0.1386, 0.2719], ["La", 0.1088, 0.918, 0.0935], ["N", 0.1727, 0.2432, 0.8732], ["Ga", 0.413, 0.7943, 0.1912], ["O", 0.4031, 0.4101, 0.2166], ["O", 0.718, 0.6535, 0.2945], ["Ga", 0.5722, 0.0045, 0.2822], ["O", 0.632, 0.9909, 0.4235], ["Ga", 0.8047, 0.2557, 0.9451], ["O", 0.6432, 0.7482, 0.6301], ["O", 0.2859, 0.4141, 0.4845], ["O", 0.7121, 0.7881, 0.0681], ["O", 0.4243, 0.7172, 0.4962], ["O", 0.4214, 0.3943, 0.9342], ["Ga", 0.0927, 0.1431, 0.2563], ["Ga", 0.1008, 0.4992, 0.0488], ["Ga", 0.3198, 0.1163, 0.3296], ["Ga", 0.7194, 0.1765, 0.1815], ["O", 0.1573, 0.5404, 0.9057], ["Ga", 0.65, 0.5903, 0.6389], ["O", 0.0558, 0.7898, 0.9504], ["N", 0.2126, 0.2464, 0.3143], ["La", 0.6091, 0.7803, 0.4269], ["O", 0.1973, 0.0196, 0.2868], ["O", 0.9058, 0.3279, 0.4906], ["O", 0.8473, 0.9859, 0.965], ["La", 0.1387, 0.0389, 0.5192], ["Ga", 0.3856, 0.0627, 0.6358], ["O", 0.1531, 0.8346, 0.5547], ["O", 0.2581, 0.7806, 0.1763], ["Ga", 0.6139, 0.6124, 0.1708], ["O", 0.5978, 0.9584, 0.8884], ["O", 0.8465, 0.8681, 0.4704]]}, "structure_after_r2scan": {"lattice_angstrom": [[11.856, 0.31, 0.032], [0.31, 11.479, -0.114], [0.032, -0.114, 11.891]], "sites_fractional": [["O", 0.9742, 0.0397, 0.398], ["O", 0.3465, 0.096, 0.4843], ["O", 0.996, 0.4123, 0.7086], ["Ga", 0.1664, 0.6969, 0.2608], ["O", 0.7431, 0.2179, 0.3322], ["La", 0.4792, 0.0887, 0.0441], ["Ga", 0.1267, 0.3312, 0.7441], ["O", 0.1586, 0.2513, 0.6009], ["La", 0.3427, 0.79, 0.6534], ["La", 0.5965, 0.1735, 0.5001], ["La", 0.8565, 0.2628, 0.6737], ["O", 0.4716, 0.6644, 0.2534], ["N", 0.2551, 0.0053, 0.6942], ["O", 0.3744, 0.6375, 0.7934], ["O", 0.6681, 0.3046, 0.6369], ["Ga", 0.9317, 0.3424, 0.1878], ["Ga", 0.2743, 0.3391, 0.1811], ["La", 0.7415, 0.4439, 0.4067], ["O", 0.5827, 0.7502, 0.8503], ["Ga", 0.7931, 0.9262, 0.1002], ["O", 0.1514, 0.6868, 0.7463], ["Ga", 0.9378, 0.5551, 0.652], ["Ga", 0.6124, 0.8678, 0.7332], ["Ga", 0.5272, 0.3147, 0.2524], ["O", 0.0778, 0.626, 0.1602], ["O", 0.7398, 0.5518, 0.0891], ["O", 0.4955, 0.9443, 0.6534], ["O", 0.4637, 0.8982, 0.2982], ["Ga", 0.0635, 0.2258, 0.9809], ["O", 0.5916, 0.2588, 0.1134], ["N", 0.6662, 0.0241, 0.1545], ["O", 0.6281, 0.4451, 0.2291], ["Ga", 0.59, 0.8346, 0.9845], ["O", 0.599, 0.5259, 0.7704], ["N", 0.9109, 0.8755, 0.1923], ["O", 0.0495, 0.3588, 0.0833], ["La", 0.5645, 0.3182, 0.7945], ["O", 0.7954, 0.5126, 0.6121], ["Ga", 0.5021, 0.6135, 0.8742], ["N", 0.5132, 0.5949, 0.0312], ["O", 0.9771, 0.0141, 0.6488], ["Ga", 0.4022, 0.493, 0.064], ["O", 0.3202, 0.2242, 0.0763], ["O", 0.0743, 0.1186, 0.0947], ["O", 0.9448, 0.5759, 0.9914], ["Ga", 0.2439, 0.5616, 0.7903], ["Ga", 0.6937, 0.3961, 0.0874], ["Ga", 0.249, 0.0835, 0.8337], ["Ga", 0.3142, 0.2844, 0.9319], ["O", 0.9067, 0.4692, 0.2826], ["O", 0.2605, 0.4144, 0.7249], ["O", 0.5975, 0.5577, 0.4938], ["Ga", 0.748, 0.0169, 0.8596], ["O", 0.7527, 0.942, 0.7179], ["Ga", 0.3058, 0.3119, 0.5985], ["Ga", 0.8426, 0.9697, 0.5833], ["O", 0.9472, 0.2331, 0.8772], ["O", 0.7948, 0.1187, 0.5387], ["La", 0.413, 0.536, 0.4069], ["La", 0.8771, 0.6606, 0.1862], ["O", 0.431, 0.2237, 0.6496], ["O", 0.2474, 0.4675, 0.0892], ["La", 0.0765, 0.8876, 0.7687], ["O", 0.9124, 0.6557, 0.7716], ["Ga", 0.8799, 0.1746, 0.4067], ["Ga", 0.1068, 0.7048, 0.4825], ["O", 0.0511, 0.7791, 0.353], ["O", 0.1745, 0.9799, 0.9175], ["O", 0.3948, 0.1448, 0.8731], ["O", 0.5395, 0.339, 0.404], ["O", 0.721, 0.1753, 0.8418], ["La", 0.0902, 0.3966, 0.435], ["O", 0.9859, 0.2379, 0.2945], ["Ga", 0.9256, 0.8943, 0.3479], ["O", 0.4625, 0.8773, 0.0649], ["Ga", 0.03, 0.651, 0.8752], ["N", 0.8154, 0.2747, 0.1052], ["O", 0.0245, 0.5834, 0.529], ["La", 0.7666, 0.597, 0.9037], ["O", 0.717, 0.3881, 0.9258], ["O", 0.2078, 0.6117, 0.3841], ["O", 0.4672, 0.1454, 0.2682], ["La", 0.095, 0.908, 0.0828], ["N", 0.1764, 0.241, 0.8688], ["Ga", 0.4072, 0.8006, 0.1924], ["O", 0.4089, 0.4153, 0.2093], ["O", 0.7024, 0.6667, 0.2933], ["Ga", 0.5706, 0.004, 0.2799], ["O", 0.6261, 0.99, 0.4203], ["Ga", 0.8126, 0.2478, 0.9474], ["O", 0.6396, 0.7452, 0.6314], ["O", 0.2882, 0.4137, 0.4886], ["O", 0.729, 0.7867, 0.0384], ["O", 0.4148, 0.7196, 0.501], ["O", 0.4146, 0.399, 0.9288], ["Ga", 0.1148, 0.1566, 0.24], ["Ga", 0.0943, 0.5099, 0.0504], ["Ga", 0.3236, 0.1331, 0.3362], ["Ga", 0.7257, 0.1697, 0.1813], ["O", 0.1412, 0.5304, 0.9015], ["Ga", 0.652, 0.585, 0.6352], ["O", 0.0332, 0.7977, 0.937], ["N", 0.2174, 0.2657, 0.3023], ["La", 0.5965, 0.7824, 0.4336], ["O", 0.2027, 0.0344, 0.3023], ["O", 0.9102, 0.3118, 0.4909], ["O", 0.8455, 0.0056, 0.9745], ["La", 0.1414, 0.0309, 0.513], ["Ga", 0.3863, 0.0662, 0.6362], ["O", 0.16, 0.8274, 0.5626], ["O", 0.2533, 0.7905, 0.1774], ["Ga", 0.6054, 0.6063, 0.179], ["O", 0.6037, 0.9669, 0.8917], ["O", 0.8427, 0.8557, 0.4742]]}, "run_times": ["r²SCAN and HSE06 on the channel's crystal in our DFT code (4 atoms): 11 s on 16 vCPUs (Intel Xeon).", "melt, quench and vibrations of the glass with PET-MAD, 6 runs (114 atoms): 2,826 to 3,160 s each on 4 vCPUs (AMD EPYC).", "r²SCAN relaxation of the glass in our DFT code, 6 runs (114 atoms): 248 to 647 s each on 16 vCPUs (AMD EPYC, Intel Xeon).", "levels of the glass in our DFT code, once with HSE06 and twice with dielectric-dependent PBE0, 6 runs (114 atoms): 462 to 918 s each on 16 vCPUs (AMD EPYC, Intel Xeon).", "melt and quench of the insulator on the channel with PET-MAD, 10 runs (298 atoms): 1,394 to 3,611 s each on 16 vCPUs (AMD EPYC).", "r²SCAN relaxation of the stack in our DFT code, 10 runs (388 atoms): 368 to 933 s each on 16 vCPUs (AMD EPYC, Intel Xeon)."]}